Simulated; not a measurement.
{"formula": "La11V12O36", "space_group": "P1", "property": "band gap", "method": {"name": "HSE06, without phonons or spin–orbit coupling", "program": "dft", "known_error": "In our tests on seven magnetic oxides of Ti or V, HSE06's gap was 0.9 to 2.2 eV wider than the measured one."}, "notes": ["HSE06 can hold up moments and open a false gap in a compound that is really a metal, as many with one d electron or a mixed valence are.", "The remaining notes are on the crystal's structure and ground state.", "r²SCAN+U can choose the wrong magnetic order, or give one to a crystal that really has none."], "values": {"band_gap_eV": 1.58, "gap_type": null, "least_direct_gap_eV": null, "sizes_of_the_largest_moments_within_atomic_spheres_μB": {"V": 1.49}}, "structure": {"cell": {"a": 7.846, "b": 9.544, "c": 10.988, "alpha": 73.77, "beta": 90.43, "gamma": 65.93}, "sites": [["La", "1a", 0, 0, 0], ["La", "1a", 0.0145, 0.987, 0.5165], ["La", "1a", 0.1577, 0.6688, 0.336], ["La", "1a", 0.3232, 0.3419, 0.6681], ["La", "1a", 0.3514, 0.328, 0.1791], ["La", "1a", 0.4929, 0.9961, 0.0047], ["La", "1a", 0.51, 0.99, 0.5182], ["La", "1a", 0.6641, 0.6681, 0.3332], ["La", "1a", 0.6892, 0.6513, 0.8475], ["La", "1a", 0.8295, 0.335, 0.6707], ["La", "1a", 0.8472, 0.321, 0.1816], ["V", "1a", 0.0867, 0.3301, 0.4233], ["V", "1a", 0.0962, 0.3304, 0.9228], ["V", "1a", 0.256, 0.9945, 0.2599], ["V", "1a", 0.2573, 0.9824, 0.7596], ["V", "1a", 0.4183, 0.6624, 0.5973], ["V", "1a", 0.42, 0.6592, 0.0887], ["V", "1a", 0.5842, 0.3316, 0.9248], ["V", "1a", 0.5874, 0.3286, 0.4277], ["V", "1a", 0.7536, 0.995, 0.2596], ["V", "1a", 0.7589, 0.9898, 0.7623], ["V", "1a", 0.9204, 0.6632, 0.5955], ["V", "1a", 0.9279, 0.6648, 0.0838], ["O", "1a", -0.0096, 1.0157, 0.2841], ["O", "1a", -0.0062, 0.5032, 0.7649], ["O", "1a", 0.1699, 0.1374, 0.0802], ["O", "1a", 0.1848, 0.6444, 0.5674], ["O", "1a", 0.1952, 0.1858, 0.3177], ["O", "1a", 0.1955, 0.6153, 0.1139], ["O", "1a", 0.1954, 0.1792, 0.8187], ["O", "1a", 0.2173, 0.1394, 0.5853], ["O", "1a", 0.2997, 0.8679, 0.9396], ["O", "1a", 0.3138, 0.8224, 0.6941], ["O", "1a", 0.307, 0.3794, 0.4168], ["O", "1a", 0.3236, 0.8033, 0.1999], ["O", "1a", 0.3271, 0.3271, 0.9432], ["O", "1a", 0.3359, 0.8526, 0.4391], ["O", "1a", 0.5182, 0.4656, 0.7455], ["O", "1a", 0.5201, 0.9722, 0.2356], ["O", "1a", 0.5281, 0.9492, 0.7743], ["O", "1a", 0.5433, 0.5142, 0.4899], ["O", "1a", 0.5404, 0.5081, 0.9932], ["O", "1a", 0.5535, 0.4679, 0.2502], ["O", "1a", 0.6225, 0.1874, 0.6056], ["O", "1a", 0.6265, 0.1469, 0.3626], ["O", "1a", 0.6522, 0.7025, 0.0847], ["O", "1a", 0.6605, 0.1349, 0.8689], ["O", "1a", 0.6553, 0.6827, 0.6154], ["O", "1a", 0.6684, 0.185, 0.1045], ["O", "1a", 0.8375, 0.8064, 0.4151], ["O", "1a", 0.8407, 0.858, 0.6487], ["O", "1a", 0.8563, 0.3085, 0.9092], ["O", "1a", 0.8687, 0.2772, 0.4351], ["O", "1a", 0.8703, 0.8027, 0.9258], ["O", "1a", 0.8814, 0.8416, 0.1567], ["O", "1a", 0.9596, 0.5215, 0.2591], ["O", "1a", 0.9797, 0.472, 0.0271], ["O", "1a", 0.9816, 0.04, 0.7484], ["O", "1a", 0.978, 0.4787, 0.5245]], "relaxed_in": "r²SCAN+U (U = 1 eV on V)", "starting_structure": "a calculated one from the Materials Project"}, "ground_state": {"method": "r²SCAN+U", "program": "dft", "energy_above_hull_meV_per_atom": 12, "band_gap_eV": 0.46, "magnetic_order": "antiferromagnetic"}, "notes_on_the_results": {"notes": ["Whether the gap is direct is left open, since the calculated cell, of 118 atoms, is nearly 12 copies of a smaller one, whose bands it folds together."]}, "run_times": {"this_property": ["HSE06 single point with band energies (118 atoms, 4 k-points, bands at 2 k-points, spin-polarised): 9.3 min on 32 vCPUs (Intel Xeon)."]}}